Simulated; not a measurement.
{"formula": "Na2PaNpN4", "space_group": "P2/m", "property": "relaxed structure and formation energy", "method": {"name": "r²SCAN", "program": "dft", "known_error": "On compounds of Pa to Cm in our tests, with or without rVV10, it missed over 50 measured formation enthalpies by 0.07 to 0.08 eV per atom and 147 volumes by 2.2% on average."}, "notes": ["A learned potential took the relaxation's first steps, and DFT finished it. No distortion of lower symmetry was looked for, except any that an order of spins or orbitals brings, so the crystal may be unstable against one.", "The values with spin–orbit coupling rest on a further run, with no atom moved and the spins started along c. All the others leave it out. With Pa to Cm we haven't tested the coupling's effect on the formation energy against measurement, and it can differ much between functionals and between programs.", "The hull is built from a list of measured and predicted phases of these elements, in the same method. Most of those were relaxed by a learned potential and then loosely by DFT, which in a few left the potential's cell as it was.", "In our tests the cohesive energies of Th to Cm missed by up to 1 eV per atom.", "A label such as Na1 counts that element's sites, in the structure's order.", "The formation energy is relative to bcc Na, tetragonal Pa, α-Np and N₂ molecules.", "Our list of phases has no other structure of this formula, so none was compared.", "Few compounds of Pa have been made, so a missing competing phase is likelier than usual.", "A partly filled 5f shell has several states in r²SCAN, and a calculation can end in one that is up to 0.1 eV per atom above the lowest, with another gap and another ranking of the magnetic orders.", "The moments on neptunium are the spins alone, without the orbital moment, which opposes the spin and is usually as large or larger. The real moments on neptunium, and their order, may be quite different, or they may vanish.", "Protactinium and neptunium have no stable isotopes, so this crystal is radioactive.", "With spin–orbit coupling a gap in r²SCAN is usually too narrow, so it needn't be nearer the real one than the gap without.", "r²SCAN can choose the wrong magnetic order, or give one to a crystal that really has none."], "values": {"formation_energy_eV_per_atom": -1.266, "energy_above_hull_meV_per_atom": null, "cohesive_energy_eV_per_atom": 5.27, "band_gap_eV": 1.02, "gap_is_direct": false, "least_direct_gap_eV": 1.07, "density_g_per_cm3": 7.76, "volume_Å3_per_atom": 15.25, "magnetic_order": "antiferromagnetic", "kind_of_order_is_decided_in_this_method": true, "net_moment_μB_per_formula_unit": 0.0, "formation_energy_with_spin_orbit_eV_per_atom": -1.292, "band_gap_with_spin_orbit_eV": 0.77, "dimensions_of_bonding": 3, "is_polar": false, "nearest_neighbours_Å": {"Np–N": 2.14, "Pa–N": 2.19, "Na–N": 2.66}, "neighbours": {"Na1": "6 N at 2.71 Å [NaN₆ octahedron, angles 82 to 98°]", "Na2": "6 N (2 at 2.66 and 4 at 2.72 Å) [NaN₆ octahedron, angles 81 to 99°]", "Pa": "6 N (2 at 2.19 and 4 at 2.37 Å), 6 Na (4 at 3.45 and 2 at 3.52 Å), 4 Np at 3.52 Å and 2 Pa at 3.59 Å [PaN₆ octahedron, angles 77 to 103°]", "Np": "6 N (2 at 2.14 and 4 at 2.36 Å), 6 Na (4 at 3.45 and 2 at 3.52 Å), 4 Pa at 3.52 Å and 2 Np at 3.59 Å [NpN₆ octahedron, uneven bonds, angles 79 to 101°]", "N1": "1 Np at 2.14 Å, 2 Pa at 2.37 Å and 3 Na (1 at 2.71 and 2 at 2.72 Å)", "N2": "1 Pa at 2.19 Å, 2 Np at 2.36 Å and 3 Na (1 at 2.66 and 2 at 2.71 Å)"}, "shortest_distances_of_other_pairs_Å": {"Na–Na": 3.52}, "lowest_mixture_of_other_formulas": null, "energy_above_that_mixture_meV_per_atom": null}, "structure": {"cell": {"a": 5.895, "b": 3.594, "c": 6.044, "beta": 107.63}, "sites": [["Na", "1a", 0, 0, 0], ["Na", "1f", 0, 0.5, 0.5], ["Pa", "1e", 0.5, 0.5, 0], ["Np", "1g", 0.5, 0, 0.5], ["N", "2m", 0.3176, 0, 0.7565], ["N", "2n", 0.3131, 0.5, 0.2618]], "relaxed_in": "r²SCAN", "before_relaxation": {"source": "a calculated one from the Alexandria database", "space_group": "P2/m", "cell": {"a": 6.005, "b": 3.556, "c": 6.116, "beta": 109.38}, "sites": [["Na", "1a", 0, 0, 0], ["Na", "1f", 0, 0.5, 0.5], ["Pa", "1e", 0.5, 0.5, 0], ["Np", "1g", 0.5, 0, 0.5], ["N", "2m", 0.3202, 0, 0.7647], ["N", "2n", 0.3187, 0.5, 0.2744]]}}, "notes_on_the_results": {"notes": ["Through its 6 N, Na1 shares edges with 6 Na, 4 Pa and 2 Np, and corners with 6 Np. Through its 6 N, Na2 shares edges with 6 Na, 2 Pa and 4 Np, and corners with 6 Pa. Through its 6 N, Pa shares edges with 6 Na, 2 Pa and 4 Np, and corners with 6 Na. Through its 6 N, Np shares edges with 6 Na, 4 Pa and 2 Np, and corners with 6 Na.", "Its gap is called direct or indirect in the zone of the magnetic cell, which is twice as large as the crystal's primitive cell and folds its bands. r²SCAN puts the filled 5f levels of neptunium too high and the empty ones too low, so the real gap may be much wider than r²SCAN's.", "Spin–orbit coupling changes the gap by at most a third, and on average narrows the direct gaps by under a third of the least one, so the bands are taken not to be inverted by it.", "A run with spin–orbit coupling can settle in several states, so it was started both afresh and from the saved density of a run without the coupling. The start from the density gives the values with the coupling, since it ended 83 meV per Np atom below the fresh start, which had a gap of 0.34 eV. These starts can't rule out a still lower state. Each run that read the density was on the DFT code, and its time includes a repeat of the run that saved it."]}, "run_times": {"relaxation_and_ground_state": ["The learned potential PET-OMat, first guess at the structure, which DFT may not use (8 atoms): 12 s on 4 vCPUs (AMD EPYC).", "r²SCAN single point, 16 runs: from 22 s (8 atoms, 96 k-points, light settings) to 1.8 min (16 atoms, 56 k-points, spin-polarised, light settings) on 4 vCPUs (Intel Xeon), summing to 16 min.", "r²SCAN single point, 21 runs (spin-polarised): from 14 s (16 atoms, 48 k-points, light settings) to 2.5 min (32 atoms, 35 k-points, light settings) on 16 vCPUs, summing to 17 min.", "r²SCAN relaxation (8 atoms, 144 k-points, spin-polarised, 12 steps): 3.0 min on 16 vCPUs (Intel Xeon).", "r²SCAN single point with band energies, 3 runs (16 atoms, 160 k-points, spin-polarised): from 36 s (bands at 49 k-points) to 82 s (bands at 103 k-points) on 16 vCPUs, summing to 3.0 min.", "r²SCAN single point with band energies (16 atoms, 30 k-points, bands at 16 k-points, spin-polarised): 80 s on 4 vCPUs (Intel Xeon).", "r²SCAN+SOC single point with band energies, 2 runs (16 atoms, 30 k-points): 3.4 min (bands at 16 k-points) and 17 min (with a search for the band edges over many further k-points) on 16 vCPUs (Intel Xeon).", "r²SCAN+SOC single point with band energies, 2 runs (16 atoms, 30 k-points): 6.3 min (bands at 16 k-points) and 43 min (with a search for the band edges over many further k-points) on 4 vCPUs (Intel Xeon).", "Together these used 16 vCPU-hours."]}}